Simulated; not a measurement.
{"formula": "Na2BiInBr6", "space_group": "R3", "property": "refractive index and optical absorption", "method": {"name": "r²SCAN+rVV10 by independent particles, moved to HSE06's gap, without excitons, local fields, phonons or spin–orbit coupling", "program": "dft", "known_error": "In our tests on 54 crystals with direct gaps over 1.2 eV, it missed the refractive index measured below the gap by 3% on average, while Abbe numbers were about a quarter too high, and absorption near the edge was often only half the measured."}, "notes": ["The onsets share the error of HSE06's gap. In our tests on 56 compounds of Tl, Pb or Bi, HSE06 without spin–orbit coupling missed the measured gap by 0.5 eV on average, and was usually too wide.", "Coordinates of k are in the reciprocal axes of the conventional cell.", "The remaining notes are on the crystal's structure and ground state.", "Without spin–orbit coupling, the gap in r²SCAN+rVV10 of a compound of Pb, Bi or Po can be far wider than the real one, as it is in PbTe and Bi₂Te₃.", "With spin–orbit coupling a gap in r²SCAN+rVV10 is usually too narrow, so it needn't be nearer the real one than the gap without."], "caution": "Some of these results are doubtful; see the notes after them.", "values": {"refractive_index_at_long_wavelengths": 2.09, "electronic_permittivity": 4.38, "refractive_index_at_589_nm": 2.24, "refractive_index_at_589_nm_by_polarisation": {"across c": 2.24, "along c": 2.25}, "birefringence_at_long_wavelengths": 0.005, "birefringence_at_589_nm": 0.011, "abbe_number": 8.3, "onset_of_direct_absorption_at_1_per_μm_eV": 3.02, "onset_above_band_gap_eV": 0.07, "onset_of_direct_absorption_at_10_per_μm_eV": 3.15, "direct_absorption_at_589_nm_per_μm": 0, "efficiency_of_an_ideal_solar_cell_0.5_μm_thick_by_direct_absorption_percent": 4.2}, "structure": {"cell": {"a": 7.474, "c": 20.344}, "sites": [["Na", "3a", 0, 0, 0], ["Na", "3a", 0, 0, 0.4836], ["Bi", "3a", 0, 0, 0.6758], ["In", "3a", 0, 0, 0.1932], ["Br", "9b", 0.0124, 0.3379, 0.7497], ["Br", "9b", 0.0164, 0.6154, 0.253]], "relaxed_in": "r²SCAN+rVV10", "starting_structure": "a calculated one from the Alexandria database"}, "ground_state": {"method": "r²SCAN+rVV10", "program": "dft", "energy_above_hull_meV_per_atom": 62, "magnetic_order": "none"}, "notes_on_the_results": {"notes": ["Every transition is moved up by 0.40 eV, which makes the least direct gap 3.02 eV, as in HSE06. The band gap in HSE06 is 2.95 eV, and without phonons nothing is absorbed between the two.", "The transition across r²SCAN+rVV10's least direct gap, at a point near k = (0.04, −0.02, 0.08), is allowed: its Kane energy 2|p|²/m is 2.07 eV, as a mean over polarisations (3.0 across c and 0.26 along c). That is summed over the 2 transitions within about 0.03 eV of the lowest. Another strong transition lies only 0.15 eV higher, and isn't counted.", "The polarisations' onsets lie close together: their spread, from where one reaches 1 per μm to where all do, is 0.02 eV.", "Up to 10 eV, the mean ε₂, smoothed by 0.1 eV, has peaks of 4.3 at 3.5 eV, 9.5 at 5.4 eV and 2.6 at 7.1 eV.", "Sunlight (AM1.5G) offers 2.1 mA/cm² above the band gap of 2.95 eV, of which a film 500 nm thick on a mirror, with no reflection at its front, absorbs 1.7 by direct transitions. With only the radiative loss of a perfect absorber with that gap, a film's efficiency would be 4.2%.", "Spin–orbit coupling, which is left out, narrows the least direct gap by 1.13 eV, and may move the onsets by as much. The absorption at 589 nm could then be much stronger. The Abbe number would be lower, with the edge so near to blue light. A solar cell's efficiency could be far from this one."]}, "run_times": {"this_property": ["HSE06 single point with band energies (10 atoms, 3×3×3 k-mesh, bands at 4 k-points): 30 s on 16 vCPUs (Intel Xeon).", "r²SCAN+rVV10 single point with independent-particle optics (10 atoms, 4×4×4 k-mesh, 101 bands, k·p interpolation between the k-points): 24 s on 4 vCPUs (AMD EPYC).", "r²SCAN+rVV10 single point with independent-particle optics (10 atoms, 4×4×4 k-mesh, 1 k-point for the optics, 24 empty bands): 34 s on 4 vCPUs (AMD EPYC).", "Together these used 12 vCPU-minutes."]}}